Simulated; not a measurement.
{"formula": "ZrAl3", "space_group": "I4/mmm", "property": "optical response and colour of a metal", "method": {"name": "r²SCAN", "program": "dft", "known_error": "In our tests on 21 metals, its reflectance near 633 nm missed the measured one by 4 percentage points in the median, but by 19 to 28 in copper, TiN and AuAl₂, and in an earlier test by 38 in VN."}, "notes": ["The spectrum is that of independent particles, without local fields or spin–orbit coupling. The free electrons' damping isn't calculated, but taken as 0.1 eV. The transitions between bands are smeared by 0.1 eV, and their lifetimes, which would smooth peaks and dips, are left out.", "A reflectance is a flat surface's at normal incidence, and the colour is that of its mirror reflection in daylight. They and ε are means over polarisations. The film is free-standing and has that mean ε, and the sunlight is AM1.5G. The sphere is far smaller than the wavelength, and a value for a range is a mean over photon energy.", "The lowest plasmon is taken as the first energy at which ε₁ rises through zero with an ε₂ under 2, or under 5 if that zero is sharp. The strongest peak of energy loss can lie far higher. Over 8 eV ε₁ often grazes zero, so the plasmon can be many eV wide, and another zero could have counted. Its energy hasn't been tested against measurement."], "caution": "The crystal's structure or ground state is in some doubt; see the notes after the results.", "structure": {"cell": {"a": 4, "c": 17.229}, "sites": [["Zr", "4e", 0, 0, 0.1189], ["Al", "4c", 0, 0.5, 0], ["Al", "4d", 0, 0.5, 0.25], ["Al", "4e", 0, 0, 0.3745]], "relaxed_in": "r²SCAN", "starting_structure": "a measured one from the Crystallography Open Database"}, "values": {"unscreened_plasma_energy_of_free_electrons_eV": 4.44, "least_unscreened_plasma_energy_over_polarisations_eV": 3.52, "polarisation_of_plasmon_and_onset": "across c", "lowest_plasmon_eV": 16.47, "interband_onset_eV": null, "reflectance_percent": {"450 nm": 54, "550 nm": 59, "633 nm": 59, "650 nm": 59}, "permittivity_at_633_nm": {"ε1": 5.8, "ε2": 33}, "interband_ε2": {"0.5 eV": 16, "0.75 eV": 19, "1 eV": 26, "1.25 eV": 26, "1.5 eV": 25, "2 eV": 32, "3 eV": 17, "5 eV": 14}, "colour_CIELAB": {"L*": 81, "a*": -1, "b*": 4, "C*": 4}, "sunlight_absorbed_by_an_opaque_piece_percent": 44, "daylight_through_a_10_nm_film_percent": 16, "width_of_hyperbolic_range_eV": 0.0, "absorption_of_a_small_sphere_in_water_um2_per_um3": {"400 to 700 nm": 11, "700 to 1350 nm": 4.1}, "mean_interband_ε2_from_800_to_2500_nm": 23}, "ground_state": {"method": "r²SCAN", "program": "dft", "energy_above_hull_meV_per_atom": 0, "magnetic_order": "none"}, "notes_on_the_results": {"notes": ["The free electrons' plasma energy is 4.44 eV (4.8 across c and 3.5 along c). The plasmon is given for light polarised across c, where the crystal conducts best. That polarisation's ε₁ first rises through zero at 0.86 eV, but with an ε₂ of 16 that is too damped to count as a plasmon. The lowest zero that is sharp, or has little loss, is the plasmon at 16.47 eV.", "Up to 8 eV, the mean ε₂ of the transitions between bands has local peaks of 34 at 1.9 eV and 19 at 3.8 eV. For light polarised across c, the ε₂ of the transitions between bands is already over 1 at 0.3 eV, the lowest energy that is looked at, so no onset is given. A clear window, in which it stays under 1 just above the plasmon, is looked for only where the plasmon lies under 5 eV.", "At 633 nm, depending on the polarisation, it reflects 56% across c and 64% along c, a contrast of 8 points.", "The absorption of a small sphere of it in water has no strong, clear peak between 0.5 and 5 eV, but rises to 39 μm² per μm³ by 5 eV. The sphere's plasmon needs ε₁ near −3.5 and a small ε₂.", "From 1.97 eV to 2.67 eV, ε₁ is negative for one polarisation and positive for another, and that is the widest of several such stretches. But to count as hyperbolic it has to be larger in size than ε₂ in both, and no such range is 0.05 eV wide. Within that stretch it comes nearest at 2.14 eV, where ε is 5.6 + 28i across c and −7.2 + 34i along c.", "The remaining notes are on the crystal's structure and ground state.", "Only estimates put some other structures of this formula higher, so one may still be lower. They rest on stored DFT results in the DFT code's r²SCAN."]}, "run_times": {"this_property": ["r²SCAN single point with independent-particle optics (8 atoms, 512 k-points, 52 empty bands): 6.0 min on 4 vCPUs (Intel Xeon)."]}}